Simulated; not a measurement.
{"formula": "Cr2GaC", "space_group": "P6_3/mmc", "property": "relaxed structure and ground state", "method": {"name": "vdW-DF2", "program": "VASP 6.6.1", "in_general": "The crystal is relaxed with density functional theory in VASP, a plane-wave PAW code, using vdW-DF2, a nonlocal van der Waals functional, with spin. DFT starts from a learned potential's guess (PET-MAD or PET-OMat) where that lies near the starting structure, and from the starting structure too where the guess goes far. A few collinear magnetic orders are tried wherever a moment survives, and the relaxation keeps the starting symmetry unless such an order lowers it. All this is at 0 K, for perfectly ordered crystals, without zero-point energy, spin–orbit coupling or a Hubbard U. VASP gives the energies, forces and stresses, and our own optimiser moves the atoms and the cell, with the stress corrected for the finite cutoff.", "caveats": ["This functional's exchange is a GGA's, which makes a magnetic insulator's gap far too narrow, or closes it. In our test rev-vdW-DF2 gave NiCl₂ 1.0 eV, where HSE06 gave 4.2."]}, "notes": ["This functional's exchange is a GGA's, which makes a magnetic insulator's gap far too narrow, or closes it. In our test rev-vdW-DF2 gave NiCl₂ 1.0 eV, where HSE06 gave 4.2."], "values": {"volume_Å3_per_atom": 12.12, "density_g_per_cm3": 6.36, "formation_energy_eV_per_atom": 0.04, "band_gap_eV": 0.0, "magnetic_order": "antiferromagnetic", "net_spin_moment_μB_per_formula_unit": 0.0, "largest_atomic_spin_moment_μB": 0.91}, "structure": {"cell": {"a": 2.968, "c": 12.711}, "sites": [["Cr", "4f", "1/3", "2/3", 0.5839], ["Ga", "2c", "1/3", "2/3", 0.25], ["C", "2a", 0, 0, 0]], "relaxed_in": "vdW-DF2", "starting_structure": "a calculated one from the Materials Project", "before_relaxation": {"space_group": "P6_3/mmc", "cell": {"a": 2.843, "c": 12.421}, "sites": [["Cr", "4f", "1/3", "2/3", 0.5855], ["Ga", "2c", "1/3", "2/3", 0.25], ["C", "2a", 0, 0, 0]]}}, "notes_on_the_results": {"notes": ["Relaxed Cr₂GaC: space group P6_3/mmc, 8 atoms in the primitive cell, 12.12 Å³ per atom, 6.36 g/cm³", "Neighbours: Cr has 3 C at 2.02 Å, 3 Ga at 2.72 Å and 9 Cr (3 at 2.73 and 6 at 2.97 Å). Ga has 6 Cr at 2.72 Å and 6 Ga at 2.97 Å [anticuboctahedron]. C has 6 Cr at 2.02 Å [CCr₆ octahedron, angles 85 to 95°].", "Formation energy: 0.040 eV per atom, from antiferromagnetic bcc Cr (space group Im-3m), α-Ga (space group Cmce) and graphite (space group P6_3/mmc).", "Magnetism: antiferromagnetic, with no net moment. Spins are opposed in 2/3 of the Cr–Cr pairs at 2.73 Å and in 2/3 at 2.97 Å. The spins form alternating (110) layers, 1.5 Å apart. The moments within atomic spheres, whose radii are about 0.4 of each atom's shortest bond and so grow with it, are Cr ±0.91, C ±0.04 μB.", "This is the lowest state found from 16 collinear starts. On the structure relaxed from parallel spins, rougher runs with fewer k-points give the states these energies in meV per Cr, by the share of Cr–Cr pairs that are opposed: this order (2/3 at 2.72 Å and none at 4.21 Å), −20; 1/3 at 2.72 Å and none at 4.21 Å (0.6 μB on Cr), −9.9; 2/3 at 2.72 Å and all at 4.21 Å (0.2 μB on Cr), −0.5; no moments, 0. With each relaxed and with the full k-points, this state lies 24 meV per Cr below the state without moments. The list leaves out further states, from +6.0 up.", "This order strains the crystal by up to 0.4% and shifts atoms by up to 0.02 Å, which is averaged out in the structure above.", "Band gap (vdW-DF2): none, so it is a metal. The density of states at the Fermi level, averaged over about 0.1 eV, is 0.90 per eV per atom."]}, "run_times": {"this_calculation": ["VASP, vdW-DF2 single point, 14 runs (8 atoms): from 33 s (324 k-points, light settings) to 4.3 min (363 k-points, spin-polarised, light settings) on 16 vCPUs, summing to 24 min.", "VASP, vdW-DF2 single point, 6 runs (16 atoms, spin-polarised): from 3.8 min to 10 min (both of those: 162 k-points, light settings) on 32 vCPUs, summing to 35 min.", "The learned potential PET-OMat, finite-difference Hessian to precondition DFT's relaxation, 9 runs: from 8 s (8 atoms) to 16 s (16 atoms) on 4 vCPUs, summing to 1.9 min.", "VASP, vdW-DF2 relaxation, 8 runs (8 atoms): from 2.7 min (676 k-points, 3 steps) to 24 min (300 k-points, spin-polarised, 6 steps) on 16 vCPUs, summing to 96 min.", "VASP, vdW-DF2 relaxation (16 atoms, 100 k-points, spin-polarised, 4 steps): 96 min on 32 vCPUs (AMD EPYC).", "VASP, vdW-DF2 single point with band energies (16 atoms, 224 k-points, bands at 142 k-points, spin-polarised): 18 min on 32 vCPUs (Intel Xeon).", "Together these used 111 vCPU-hours."]}}